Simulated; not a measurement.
{"formula": "CoRh4Zn2Sn", "space_group": "P4/mmm", "property": "relaxed structure and formation energy", "method": {"name": "r²SCAN", "program": "dft", "known_error": "On magnetic metals in our tests, it missed measured formation enthalpies by 0.08 eV per atom and volumes by 2% on average. Its competing phases and elements may have used any of our builds. Put on one zero, their energies agreed within 0.13 meV per atom in nine of ten, but about one magnetic run in fifty ended in another state."}, "notes": ["A learned potential took the relaxation's first steps, and DFT finished it. No distortion of lower symmetry was looked for, except any that an order of spins or orbitals brings, so the crystal may be unstable against one.", "The values with spin–orbit coupling rest on a further run, with no atom moved and the spins started along c. All the others leave it out.", "The hull is built from a list of measured and predicted phases of these elements, in the same method. Most of those were relaxed by a learned potential and then loosely by DFT, which in a few left the potential's cell as it was.", "In our tests the cohesive energies of 22 transition metals missed by 0.4 eV per atom on average, and a compound carries its elements' errors in proportion.", "The states at the Fermi level are averaged over about 0.1 eV.", "A label such as Zn1 counts that element's sites, in the structure's order.", "Our list of phases has no other structure of this formula, so none was compared.", "r²SCAN puts the magnetic metals Cr, Fe and Co too low in energy beside many of their compounds, so one that has been made can seem unstable, most of all where that element is among its competing phases. In our tests, the formation energies of CoSb, Co₂P, Zr₂Co, HfCo₂, FeGe, FeSi and Cr₃Si lay about 0.1 to 0.2 eV per atom above measured ones, but those of Pt's alloys with Cr or Fe (CrPt₃, FePt, FePt₃ and Fe₃Pt) lay about as far below. r²SCAN puts grey tin, the reference for Sn, about 0.1 eV per atom too far below white tin, the metal (against the real difference in Mehl et al., arXiv:2010.07168). So a metal's formation energy can be about 0.1 eV too high for each Sn atom, as our fit to measured intermetallics also finds, with a wide scatter. That changes its energy above the hull only where elemental Sn is a competing phase.", "r²SCAN can give a metal moments that are too large, or that the real one lacks, and can choose the wrong order."], "values": {"formation_energy_eV_per_atom": -0.361, "energy_above_hull_meV_per_atom": 53, "cohesive_energy_eV_per_atom": 4.45, "band_gap_eV": 0.0, "states_at_fermi_level_per_eV_per_atom": 0.27, "unenhanced_sommerfeld_coefficient_mJ_per_K2_per_mol_of_atoms": 0.64, "density_g_per_cm3": 10.68, "volume_Å3_per_atom": 14.0, "magnetic_order": "ferromagnetic", "kind_of_order_is_decided_in_this_method": true, "net_moment_μB_per_formula_unit": 3.34, "formation_energy_with_spin_orbit_eV_per_atom": -0.357, "band_gap_with_spin_orbit_eV": 0.0, "states_at_fermi_level_with_spin_orbit_per_eV_per_atom": 0.29, "dimensions_of_bonding": 3, "is_polar": false, "nearest_neighbours_Å": {"Co–Rh": 2.6, "Rh–Zn": 2.6, "Rh–Sn": 2.66}, "neighbours": {"Co": "8 Rh at 2.60 Å and 6 Zn (2 at 3.02 and 4 at 3.04 Å)", "Rh": "2 Co at 2.60 Å, 4 Zn (2 at 2.60 and 2 at 2.66 Å), 2 Sn at 2.66 Å and 6 Rh (1 at 2.92, 4 at 3.04 and 1 at 3.12 Å)", "Zn1": "8 Rh at 2.66 Å, 2 Co at 3.02 Å and 4 Sn at 3.04 Å", "Zn2": "8 Rh at 2.60 Å, 2 Sn at 3.02 Å and 4 Co at 3.04 Å", "Sn": "8 Rh at 2.66 Å and 6 Zn (2 at 3.02 and 4 at 3.04 Å)"}, "lowest_mixture_of_other_formulas": [{"formula": "Rh3Zn2Sn", "space_group": "P-3m1", "share_of_atoms": 0.75, "formation_energy_eV_per_atom": -0.543, "structure_is_by_analogy": true}, {"formula": "Co7Rh6", "space_group": "R-3m", "share_of_atoms": 0.232, "formation_energy_eV_per_atom": -0.029, "structure_is_from": "our own calculations"}, {"formula": "Rh", "share_of_atoms": 0.018}], "energy_above_that_mixture_meV_per_atom": 53}, "structure": {"cell": {"a": 4.305, "c": 6.042}, "sites": [["Co", "1a", 0, 0, 0], ["Rh", "4i", 0, 0.5, 0.2421], ["Zn", "1b", 0, 0, 0.5], ["Zn", "1c", 0.5, 0.5, 0], ["Sn", "1d", 0.5, 0.5, 0.5]], "relaxed_in": "r²SCAN", "before_relaxation": {"source": "a calculated one from the Open Quantum Materials Database", "space_group": "P4/mmm", "cell": {"a": 4.332, "c": 6.134}, "sites": [["Co", "1a", 0, 0, 0], ["Rh", "4i", 0, 0.5, 0.2419], ["Zn", "1b", 0, 0, 0.5], ["Zn", "1c", 0.5, 0.5, 0], ["Sn", "1d", 0.5, 0.5, 0.5]]}}, "notes_on_the_results": {"notes": ["The formation energy is relative to ferromagnetic fcc Co (lower in r²SCAN than its usual form), fcc Rh, hcp Zn and grey Sn.", "Its electrons could fill whole bands, but these overlap the next by at least 1.97 eV."]}, "run_times": {"relaxation_and_ground_state": ["The learned potential PET-OMat, first guess at the structure, which DFT may not use (8 atoms): 7 s on 4 vCPUs (AMD EPYC).", "r²SCAN single point, 11 runs: from 6 s (8 atoms, 72 k-points, spin-polarised) to 36 s (8 atoms, 768 k-points, spin-polarised) on 4 vCPUs, summing to 3.5 min.", "r²SCAN single point, 5 runs (spin-polarised): from 10 s (16 atoms, 384 k-points) to 86 s (32 atoms, 196 k-points) on 16 vCPUs, summing to 2.4 min.", "r²SCAN relaxation, 3 runs (spin-polarised): from 14 s (16 atoms, 384 k-points, 4 steps) to 37 s (32 atoms, 98 k-points, 4 steps) on 16 vCPUs, summing to 73 s.", "r²SCAN relaxation, 2 runs (spin-polarised): 13 min (32 atoms, 98 k-points, 4 steps) and 22 min (16 atoms, 384 k-points, 5 steps) on 16 vCPUs (Intel Xeon).", "r²SCAN single point, 3 runs (spin-polarised): from 2.7 min (16 atoms, 384 k-points) to 20 min (32 atoms, 196 k-points) on 16 vCPUs (Intel Xeon), summing to 35 min.", "r²SCAN single point with band energies (8 atoms, 784 k-points, bands at 193 k-points, spin-polarised): 21 s on 16 vCPUs (Intel Xeon).", "r²SCAN single point with density of states (8 atoms, 245 k-points, 1,960-point k-mesh for the density of states, spin-polarised): 17 s on 16 vCPUs (Intel Xeon).", "r²SCAN+SOC single point with density of states (8 atoms, 245 k-points, 1,960-point k-mesh for the density of states): 47 s on 16 vCPUs (Intel Xeon).", "Together these used 20 vCPU-hours."]}}